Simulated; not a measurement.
{"formula": "CaY3Te4", "space_group": "Cmmm", "property": "electric field gradients and quadrupole couplings", "method": {"name": "r²SCAN+rVV10", "program": "dft", "known_error": "In our tests on 74 crystals, 83 quadrupole couplings of various elements lay typically 10% from the measured ones, and within 25% four times in five, though small ones can be far off."}, "notes": ["The gradients are for atoms at rest. Vzz is the tensor's principal value of largest size. A coupling is the size of eQVzz/h, for the isotope's tabulated quadrupole moment Q (Stone, IAEA, INDC(NDS)-0833, 2021). A site's number counts its element's sites in the structure's order.", "Spin–orbit coupling is left out, which can move the gradients at and beside Te. In our tests it moved some heavy elements' by next to nothing, and Bi's in Bi₂Se₃ by over half."], "caution": "Some of these results are doubtful; see the notes after them.", "values": {"sites": {"Ca": {"Vzz_1e21_V_per_m2": 0.07, "asymmetry": 0.58, "Vzz_axis": "along b (towards a neighbouring Te)", "isotope": "43Ca", "quadrupole_coupling_size_MHz": 0.074, "highest_NQR_line_MHz": 0.015}, "Y1": {"Vzz_1e21_V_per_m2": -0.33, "asymmetry": 0.09}, "Y2": {"Vzz_1e21_V_per_m2": 0.36, "asymmetry": 0.64}, "Te1": {"Vzz_1e21_V_per_m2": 2.43, "asymmetry": 0.01}, "Te2": {"Vzz_1e21_V_per_m2": -1.87, "asymmetry": 0.13}}}, "structure": {"cell": {"a": 8.745, "b": 12.362, "c": 4.352}, "sites": [["Ca", "2a", 0, 0, 0], ["Y", "2b", 0.5, 0, 0], ["Y", "4f", 0.25, 0.25, 0.5], ["Te", "4h", 0.2515, 0, 0.5], ["Te", "4i", 0, 0.2504, 0]], "relaxed_in": "r²SCAN+rVV10", "starting_structure": "a calculated one from the Alexandria database"}, "ground_state": {"method": "r²SCAN+rVV10", "program": "dft", "energy_above_hull_meV_per_atom": 35, "magnetic_order": "none"}, "notes_on_the_results": {"notes": ["At Y1, Y2, Te1 and Te2, a coarser mesh of k-points may change the gradient by up to a quarter, or by 0.04 × 10²¹ V/m² where it is small."]}, "run_times": {"this_property": ["r²SCAN+rVV10 single point with electric field gradients, 2 runs (8 atoms): 13 s (864 k-points) and 25 s (1,920 k-points) on 16 vCPUs (AMD EPYC)."]}}